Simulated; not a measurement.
{"formula": "Ba6BiSe2Br3", "space_group": "C2/m", "property": "electric field gradients and quadrupole couplings", "method": {"name": "r²SCAN+rVV10", "program": "dft", "known_error": "In our tests on 74 crystals, 83 quadrupole couplings of various elements lay typically 10% from the measured ones, and within 25% four times in five, though small ones can be far off."}, "notes": ["The gradients are for atoms at rest. Vzz is the tensor's principal value of largest size. A coupling is the size of eQVzz/h, for the isotope's tabulated quadrupole moment Q (Stone, IAEA, INDC(NDS)-0833, 2021, and for Bi arXiv:2503.19488). A site's number counts its element's sites in the structure's order. The gradients are calculated with harder PAW data than usual, which can change the gradients at elements other than Bi by about a tenth.", "Spin–orbit coupling is left out, which can move the gradients at and beside Bi. In our tests it moved some heavy elements' by next to nothing, and Bi's in Bi₂Se₃ by over half."], "structure": {"cell": {"a": 8.263, "b": 14.295, "c": 8.122, "beta": 109.83}, "sites": [["Ba", "4i", 0.2652, 0, 0.7628], ["Ba", "8j", 0.2485, 0.3277, 0.7625], ["Bi", "2a", 0, 0, 0], ["Se", "4g", 0, 0.3333, 0], ["Br", "2d", 0, 0.5, 0.5], ["Br", "4h", 0, 0.1626, 0.5]], "relaxed_in": "r²SCAN+rVV10", "starting_structure": "a calculated one from the Alexandria database"}, "values": {"sites": {"Ba1": {"Vzz_1e21_V_per_m2": -3.19, "asymmetry": 0.56, "isotope": "137Ba", "quadrupole_coupling_size_MHz": 18.2, "highest_NQR_line_MHz": 9.57}, "Ba2": {"Vzz_1e21_V_per_m2": -3.33, "asymmetry": 0.78, "isotope": "137Ba", "quadrupole_coupling_size_MHz": 19.0, "highest_NQR_line_MHz": 10.4}, "Bi": {"Vzz_1e21_V_per_m2": 7.36, "asymmetry": 0.07, "Vzz_axis": "at 57° to its shortest bond (to Ba)", "isotope": "209Bi", "quadrupole_coupling_size_MHz": 75.1, "highest_NQR_line_MHz": 12.5}, "Se": {"Vzz_1e21_V_per_m2": 2.72, "asymmetry": 0.06}, "Br1": {"Vzz_1e21_V_per_m2": 3.21, "asymmetry": 0.75, "isotope": "79Br", "quadrupole_coupling_size_MHz": 23.9, "highest_NQR_line_MHz": 13.1}, "Br2": {"Vzz_1e21_V_per_m2": -2.64, "asymmetry": 0.73, "isotope": "79Br", "quadrupole_coupling_size_MHz": 19.7, "highest_NQR_line_MHz": 10.7}}}, "ground_state": {"method": "r²SCAN+rVV10", "program": "dft", "energy_above_hull_meV_per_atom": 19, "magnetic_order": "none"}, "notes_on_the_results": {"notes": ["By Löwdin's projections, Bi's p orbital along the axis of Vzz holds 1.32 electrons, and the two across it 1.30 each on average. These counts move charge from anions to cations, so they compare only between sites with like neighbours, and to about 0.03 electron. In our tests an imbalance of under 0.2 electron followed the gradient poorly.", "At Ba1, Ba2, Se, Br1 and Br2, a coarser mesh of k-points may change the gradient by up to a quarter, or by 0.04 × 10²¹ V/m² where it is small."]}, "run_times": {"this_property": ["r²SCAN+rVV10 single point with electric field gradients, 2 runs (12 atoms, 800 eV cutoff): 1.9 min (6×6×6 k-mesh) and 3.1 min (8×8×8 k-mesh) on 16 vCPUs (Intel Xeon).", "r²SCAN+rVV10 single point (12 atoms, 6×6×6 k-mesh): 34 s on 16 vCPUs (Intel Xeon).", "Together these used 89 vCPU-minutes."]}}